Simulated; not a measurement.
{"formula": "La5MgZn4", "space_group": "P4/mmm", "property": "optical response and colour of a metal", "method": {"name": "r²SCAN", "program": "dft", "known_error": "In our tests on 21 metals, its reflectance near 633 nm missed the measured one by 4 percentage points in the median, but by 19 to 28 in copper, TiN and AuAl₂, and in an earlier test by 38 in VN."}, "notes": ["The spectrum is that of independent particles, without local fields or spin–orbit coupling. The free electrons' damping isn't calculated, but taken as 0.1 eV. The transitions between bands are smeared by 0.1 eV, and their lifetimes, which would smooth peaks and dips, are left out.", "A reflectance is a flat surface's at normal incidence, and the colour is that of its mirror reflection in daylight. They and ε are means over polarisations. The film is free-standing and has that mean ε, and the sunlight is AM1.5G. The sphere is far smaller than the wavelength, and a value for a range is a mean over photon energy. The dip is the lowest clear local minimum from 390 to 750 nm, and its place is only rough.", "r²SCAN misplaces the f levels of La, so the transitions from or to them are unreliable.", "The lowest plasmon is taken as the first energy at which ε₁ rises through zero with an ε₂ under 2, or under 5 if that zero is sharp. The strongest peak of energy loss can lie far higher. Over 8 eV ε₁ often grazes zero, so the plasmon can be many eV wide, and another zero could have counted. Its energy hasn't been tested against measurement."], "structure": {"cell": {"a": 3.779, "c": 19.188}, "sites": [["La", "1a", 0, 0, 0], ["La", "2g", 0, 0, 0.1944], ["La", "2g", 0, 0, 0.3837], ["Mg", "1d", 0.5, 0.5, 0.5], ["Zn", "2h", 0.5, 0.5, 0.0972], ["Zn", "2h", 0.5, 0.5, 0.2925]], "relaxed_in": "r²SCAN", "starting_structure": "a calculated one from the Alexandria database"}, "values": {"unscreened_plasma_energy_of_free_electrons_eV": 3.55, "least_unscreened_plasma_energy_over_polarisations_eV": 2.9, "polarisation_of_plasmon_and_onset": "across c", "lowest_plasmon_eV": 11.56, "interband_onset_eV": null, "reflectance_percent": {"450 nm": 63, "550 nm": 62, "633 nm": 60, "650 nm": 59}, "permittivity_at_633_nm": {"ε1": -5.3, "ε2": 22}, "dip_in_reflectance": {"wavelength_nm": 660, "reflectance_percent": 59}, "interband_ε2": {"0.5 eV": 54, "0.75 eV": 32, "1 eV": 32, "1.25 eV": 34, "1.5 eV": 30, "2 eV": 21, "3 eV": 8.1, "5 eV": 6.0}, "plasmonic_quality_−ε1/ε2_at_633_nm": 0.24, "colour_CIELAB": {"L*": 83, "a*": -2, "b*": 0, "C*": 2}, "sunlight_absorbed_by_an_opaque_piece_percent": 37, "daylight_through_a_10_nm_film_percent": 22, "width_of_hyperbolic_range_eV": 0.0, "absorption_of_a_small_sphere_in_water_um2_per_um3": {"400 to 700 nm": 19, "700 to 1350 nm": 4.8}, "mean_interband_ε2_from_800_to_2500_nm": 35}, "ground_state": {"method": "r²SCAN", "program": "dft", "energy_above_hull_meV_per_atom": 0, "magnetic_order": "none"}, "notes_on_the_results": {"notes": ["The free electrons' plasma energy is 3.55 eV (3.8 across c and 2.9 along c). The plasmon is given for light polarised across c, where the crystal conducts best. That polarisation's ε₁ first rises through zero at 1.00 eV, but with an ε₂ of 33 that is too damped to count as a plasmon. The lowest zero that is sharp, or has little loss, is the plasmon at 11.56 eV.", "For light polarised across c, the ε₂ of the transitions between bands is already over 1 at 0.3 eV, the lowest energy that is looked at, so no onset is given. A clear window, in which it stays under 1 just above the plasmon, is looked for only where the plasmon lies under 5 eV.", "At 633 nm, depending on the polarisation, it reflects 59% across c and 61% along c, a contrast of 2 points.", "Between 0.5 and 5 eV, a small sphere of it in water absorbs with its most prominent peak at 4.72 eV, where its cross-section for each volume is 91 μm² per μm³ and ε is −1.7 + 4.5i. The sphere's plasmon needs ε₁ near −3.5 and a small ε₂.", "From 0.95 eV to 1.00 eV, ε₁ is negative for one polarisation and positive for another, and that is the widest of several such stretches. But to count as hyperbolic it has to be larger in size than ε₂ in both, and no such range is 0.05 eV wide. Within that stretch it comes nearest at 0.97 eV, where ε is −0.66 + 32i across c and 0.73 + 34i along c."]}, "run_times": {"this_property": ["r²SCAN single point with independent-particle optics (10 atoms, 256 k-points, 128-point k-mesh for the optics, 194 bands, k·p interpolation between the k-points): 99 s on 4 vCPUs (AMD EPYC)."]}}